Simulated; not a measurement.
{"formula": "Cs2Hg3Cl8", "space_group": "C2/m", "property": "spin–orbit splittings at the band edges", "method": {"name": "r²SCAN with spin–orbit coupling", "program": "dft", "known_error": "In our tests on 11 semiconductors with no atom heavier than tellurium, r²SCAN's split-off energies were typically 5% under the measured ones (in Carrier and Wei, arXiv:cond-mat/0403409), while its gaps are usually too narrow, and its spin splittings have had only one test against measurement (Sakano et al., arXiv:1205.3005)."}, "notes": ["The bands, and so the gap, were made self-consistent with spin–orbit coupling, with no atom moved.", "The crystal has an inversion, which with time reversal keeps every level twofold, so no band's spins are split.", "Coordinates of k are in the reciprocal axes of the conventional cell.", "The remaining notes are on the crystal's structure and ground state.", "The gap of a halide in r²SCAN+rVV10 is typically 25 to 35% too narrow, by our tests."], "caution": "The crystal's structure or ground state is in some doubt; see the notes after the results.", "structure": {"cell": {"a": 15.629, "b": 10.319, "c": 5.671, "beta": 106.57}, "sites": [["Cs", "4i", 0.2644, 0, 0.9811], ["Hg", "2a", 0, 0, 0], ["Hg", "4h", 0, 0.3062, 0.5], ["Cl", "4i", 0.1103, 0, 0.3791], ["Cl", "4i", 0.3987, 0, 0.595], ["Cl", "8j", 0.0989, 0.2345, 0.8856]], "relaxed_in": "r²SCAN+rVV10", "starting_structure": "a calculated one from the Alexandria database"}, "values": {"r²SCAN_gap_without_the_coupling_eV": 3.36, "r²SCAN_gap_with_the_coupling_eV": 3.33, "valence_top_at": "near k = (0.06, 0.42, −0.07)", "conduction_bottom_at": "Γ", "valence_spin_splitting_meV": 0, "valence_spin_splitting_coefficient_α_eV_Å": 0, "conduction_spin_splitting_meV": 0, "conduction_spin_splitting_coefficient_α_eV_Å": 0}, "ground_state": {"method": "r²SCAN+rVV10", "program": "dft", "energy_above_hull_meV_per_atom": 49, "magnetic_order": "none"}, "notes_on_the_results": {"notes": ["Without the coupling, neither edge is a threefold level that lies clear of the other bands, so no split-off energy is given.", "The remaining notes are on the crystal's structure and ground state.", "The crystal's relaxation moved far from the starting structure."]}, "run_times": {"this_property": ["r²SCAN single point, 2 runs (13 atoms): 13 s (30 k-points) and 25 s (96 k-points) on 4 vCPUs (Intel Xeon).", "r²SCAN single point with band energies (13 atoms, 30 k-points, bands at 76 k-points): 19 s on 16 vCPUs (Intel Xeon).", "r²SCAN single point with band energies, 2 runs (13 atoms, 30 k-points): 16 s (bands at 22 k-points) and 16 s (bands at 9 k-points) on 4 vCPUs (Intel Xeon).", "r²SCAN+SOC single point with band energies (13 atoms, 30 k-points, with a search for the band edges over many further k-points): 22 s on 16 vCPUs (Intel Xeon).", "Together these used 16 vCPU-minutes."]}}